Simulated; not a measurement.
{"formula": "In2TeSe4", "space_group": "I4/m", "property": "point defect", "of": {"defect": "Ni on Te's site"}, "method": {"name": "HSE06 supercell at one k-point, with the atoms held where r²SCAN+rVV10 left them after a search in PBEsol, and corrected for its size", "program": "VASP 6.6.1, with our DFT code for the band gap and the permittivities, and pydefect 0.10.1 for the correction", "known_error": "Twelve levels of V to Ni in five semiconductors, none an oxide or halide, lay 0.2 eV too near the valence band on average and up to 0.75."}, "notes": ["Charges from 0 to −4 were calculated, in a supercell of 56 atoms whose images lie 12.8 Å apart. There, at one mean-value k-point, away from Γ, VASP relaxed 21 defect structures with PBEsol, and then, with r²SCAN+rVV10, the best at each charge that the defect held. A relaxation stops, often at its first step in the second functional, once it is predicted to gain under 4 meV more in the first or 8 meV in the second, and that gain is counted. One that runs out of steps may have up to 50 meV left. The size correction (after Kumagai and Oba) uses a static permittivity of 10 to 23 by axis.", "Only the nearest neighbours are listed, so longer bonds may be left out.", "The remaining notes are on the crystal's structure and ground state.", "The gap in r²SCAN+rVV10 is typically 20 to 30% too narrow, by our tests."], "caution": "Some of these results are doubtful; see the notes after them.", "values": {"host_band_gap_eV": 2.05, "stable_charges": [0, -1], "further_charges_may_be_stable": true, "transition_levels": [{"charges": "0/-1", "above_valence_band_eV": 1.41, "below_conduction_band_eV": 0.64}]}, "structure": {"cell": {"a": 7.566, "c": 6.965}, "sites": [["In", "4d", 0, 0.5, 0.25], ["Te", "2a", 0, 0, 0], ["Se", "8h", 0.1891, 0.3236, 0]], "relaxed_in": "r²SCAN+rVV10", "starting_structure": "a calculated one from the Alexandria database"}, "ground_state": {"method": "r²SCAN+rVV10", "program": "our DFT code", "energy_above_hull_meV_per_atom": 0, "magnetic_order": "none"}, "notes_on_the_results": {"notes": ["VASP then ran HSE06 on three of the defect's structures and on the perfect cell, with the atoms held. Those are the states that were stable in r²SCAN or might become so, with any other spin that lay lowest in PBEsol but that neither of the two could hold, and the hybrid hasn't tested any other charge. The valence-band top is the perfect cell's highest level, moved by r²SCAN's step from its k-point to the true top, and the gap of 2.1 eV is HSE06's by our DFT code. These values leave out spin–orbit coupling, which hardly changes the ground state's gap.", "As the Fermi level rises through the gap, the defect's charge goes from 0 to −1. (0/−1) lies 1.41 eV above the valence-band top and 0.64 eV below the conduction-band bottom. No positive state was found to be stable in the gap.", "Counting from the valence-band top, the study from r²SCAN+rVV10's energies, in the same gap, has (0/−1) at 1.60 eV.", "At a charge of −1, with one unpaired electron and 91% of the atoms' spin on one Ni, it has 4 Se at 2.48 Å, where Te had 4 Se at 2.84 Å. At a charge of 0, it has 4 Se at 2.36 Å, where Te had 4 Se at 2.84 Å.", "In HSE06 some of the charge is in a band at a charge of −2, so that state is left out.", "Where Ni has a partly filled d or f shell, its levels are less sure, since its structures and spins come from semilocal functionals, and a hybrid too can misplace such a shell. No run was made at a positive charge, since the search stops where PBEsol shows no level of the defect's own for more holes, so such a state isn't ruled out."]}, "run_times": {"this_property": ["Our DFT code, r²SCAN single point, 2 runs (7 atoms): 5 s (45 k-points) and 33 s (192 k-points) on 4 vCPUs (Intel Xeon Platinum 8488C).", "Our DFT code, r²SCAN single point with band energies, 5 runs (7 atoms): from 5 s (45 k-points, bands at 43 k-points) to 15 s (45 k-points, bands at 57 k-points) on 4 vCPUs, summing to 53 s.", "Our DFT code, HSE06 single point with band energies (7 atoms, 45 k-points, bands at 7 k-points): 72 s on 16 vCPUs (Intel Xeon).", "Our DFT code, r²SCAN DFPT Γ-point phonons, permittivity and Born charges with their ground state (7 atoms, 72 k-points, 6×6×6 k-mesh for the density and further k-points of its own for the field's response): 3.3 min on 4 vCPUs (Intel Xeon Platinum 8375C).", "pydefect, finite-size charge corrections, 22 runs: 2 to 3 s each on 4 vCPUs (AMD EPYC), summing to 51 s.", "Its runs, timed or not, include those on the perfect crystal, and the semilocal search for the defect's structures."]}}